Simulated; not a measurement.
{"formula": "Ti2FeNiSb2", "space_group": "R3m", "property": "relaxed structure and formation energy", "method": {"name": "r²SCAN", "program": "dft", "known_error": "On compounds other than oxides and halides in our tests, it missed measured formation enthalpies by 0.06 eV per atom and volumes by 1.6% on average. Its competing phases and elements may have used one too. Put on one zero, their energies agreed within 0.13 meV per atom in nine of ten, but about one magnetic run in fifty ended in another state."}, "notes": ["A learned potential took the relaxation's first steps, and DFT finished it. No distortion of lower symmetry was looked for, except any that an order of spins or orbitals brings, so the crystal may be unstable against one.", "The values with spin–orbit coupling rest on a further run, with no atom moved. All the others leave it out.", "The hull is built from a list of measured and predicted phases of these elements, in the same method. Most of those were relaxed by a learned potential and then loosely by DFT, which in a few left the potential's cell as it was.", "In our tests the cohesive energies of 22 transition metals missed by 0.4 eV per atom on average, and a compound carries its elements' errors in proportion.", "A label such as Ti1 counts that element's sites, in the structure's order.", "The relaxed crystal is itself among the listed phases, one from the Materials Project.", "r²SCAN puts the magnetic metals Cr, Fe and Co too low in energy beside many of their compounds, so one that has been made can seem unstable, most of all where that element is among its competing phases. In our tests, the formation energies of CoSb, Co₂P, Zr₂Co, HfCo₂, FeGe, FeSi and Cr₃Si lay about 0.1 to 0.2 eV per atom above measured ones, but those of Pt's alloys with Cr or Fe (CrPt₃, FePt, FePt₃ and Fe₃Pt) lay about as far below."], "caution": "Some of these results are doubtful; see the notes after them.", "structure": {"cell": {"a": 4.176, "c": 20.228}, "sites": [["Ti", "3a", 0, 0, 0], ["Ti", "3a", 0, 0, 0.4927], ["Fe", "3a", 0, 0, 0.1182], ["Ni", "3a", 0, 0, 0.6221], ["Sb", "3a", 0, 0, 0.2447], ["Sb", "3a", 0, 0, 0.7483]], "relaxed_in": "r²SCAN", "before_relaxation": {"source": "a calculated one from the Materials Project", "space_group": "R3m", "cell": {"a": 4.209, "c": 20.403}, "sites": [["Ti", "3a", 0, 0, 0], ["Ti", "3a", 0, 0, 0.4931], ["Fe", "3a", 0, 0, 0.1184], ["Ni", "3a", 0, 0, 0.6222], ["Sb", "3a", 0, 0, 0.2445], ["Sb", "3a", 0, 0, 0.7485]]}}, "values": {"formation_energy_eV_per_atom": -0.573, "energy_above_hull_meV_per_atom": 0, "cohesive_energy_eV_per_atom": 4.54, "band_gap_eV": 1.09, "gap_is_direct": false, "least_direct_gap_eV": 1.25, "density_g_per_cm3": 7.4, "volume_Å3_per_atom": 16.97, "magnetic_order": "none", "formation_energy_with_spin_orbit_eV_per_atom": -0.571, "band_gap_with_spin_orbit_eV": 1.09, "least_direct_gap_with_spin_orbit_eV": 1.24, "dimensions_of_bonding": 3, "is_polar": true, "nearest_neighbours_Å": {"Ti–Fe": 2.39, "Fe–Sb": 2.52, "Ni–Sb": 2.55}, "neighbours": {"Ti1": "1 Fe at 2.39 Å, 3 Ni at 2.57 Å and 6 Sb (3 at 2.92 and 3 at 3.00 Å)", "Ti2": "3 Fe at 2.55 Å, 1 Ni at 2.62 Å and 6 Sb (3 at 2.88 and 3 at 2.96 Å)", "Fe": "4 Ti (1 at 2.39 and 3 at 2.55 Å) and 4 Sb (3 at 2.52 and 1 at 2.56 Å)", "Ni": "4 Sb (1 at 2.55 and 3 at 2.57 Å) and 4 Ti (3 at 2.57 and 1 at 2.62 Å)", "Sb1": "1 Fe at 2.56 Å, 3 Ni at 2.57 Å and 6 Ti (3 at 2.96 and 3 at 3.00 Å)", "Sb2": "3 Fe at 2.52 Å, 1 Ni at 2.55 Å and 6 Ti (3 at 2.88 and 3 at 2.92 Å)"}, "lowest_mixture_of_other_formulas": [{"formula": "Ti3Ni4Sb4", "space_group": "I-42m", "share_of_atoms": 0.458, "formation_energy_eV_per_atom": -0.629, "structure_is_from": "OQMD"}, {"formula": "TiSb", "space_group": "P6_3/mmc", "share_of_atoms": 0.333, "formation_energy_eV_per_atom": -0.567, "structure_is_from": "the Materials Project"}, {"formula": "TiFe2", "space_group": "Fd-3m", "share_of_atoms": 0.125, "formation_energy_eV_per_atom": -0.218, "structure_is_by_analogy": true}, {"formula": "Fe", "share_of_atoms": 0.083}], "energy_above_that_mixture_meV_per_atom": -68}, "notes_on_the_results": {"notes": ["The formation energy is relative to ω-Ti (lower in r²SCAN than its usual form), ferromagnetic bcc Fe, ferromagnetic fcc Ni and rhombohedral Sb.", "The TiFe₂ in the mixture lies 7 meV per atom below a measured form, which is in space group P6_3/mmc (COD 1539904).", "Another structure of this formula, one from OQMD in space group I-42d, lies 3 meV per atom below the crystal, which counts as a tie, and has nearly the same volume.", "No moments survive from a start with parallel spins.", "The band gap is indirect, from the zone-boundary point k = (0, 0.5, 1) to a point near k = (0, 0.31, 1.42). The least direct gap lies at the zone-boundary point k = (0, 0.5, 1). Here k is in the reciprocal axes of the conventional cell.", "Without spin–orbit coupling, a narrow gap in r²SCAN of a compound of Sb, Te, Hg or Tl can be too wide as well as too narrow."]}, "run_times": {"relaxation_and_ground_state": ["r²SCAN single point, 3 runs (6 atoms): from 6 s (64 k-points) to 10 s (108 k-points, spin-polarised) on 4 vCPUs (AMD EPYC), summing to 25 s.", "r²SCAN relaxation (6 atoms, 108 k-points, 5 steps): 8 s on 4 vCPUs (AMD EPYC).", "r²SCAN single point with band energies, 3 runs (6 atoms, 108 k-points): from 6 s (bands at 11 k-points) to 9 s (bands at 69 k-points) on 4 vCPUs (AMD EPYC), summing to 23 s.", "r²SCAN+SOC single point with band energies (6 atoms, 64 k-points, bands at 10 k-points): 13 s on 4 vCPUs (AMD EPYC).", "Together these used 4.6 vCPU-minutes."]}}